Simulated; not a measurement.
{"formula": "V13Ga3", "space_group": "Amm2", "property": "magnetic moments under pressure", "method": {"name": "r²SCAN, from cells of slightly less and more volume with the shape and atoms relaxed, at 0 K", "program": "dft", "known_error": "In our tests of r²SCAN on three strongly magnetic metals, the net moment's fall with pressure was within 12% of the measured one in two of them, but three times too small in YFe₂, and in 29 crystals whose d ln m/d ln V was 1 or more, another meta-GGA found no magnetic order in half, and typically differed by a factor of two in the rest."}, "notes": ["r²SCAN can give V, Cr or Mn moments that are too large, or that the real metal lacks, and may then make it far too soft. In one test, on ten metals in which a third or more of the atoms were of those elements and had at least 1 μB, three bulk moduli were 24 to 43% below the measured ones, and the rest within 18%.", "The remaining notes are on the crystal's structure and ground state.", "r²SCAN can give a metal moments that are too large, or that the real one lacks, and can choose the wrong order."], "values": {"log_moment_slope_with_log_volume": 3.74, "hydrostatic_bulk_modulus_GPa": 144}, "structure": {"cell": {"a": 8.517, "b": 5.949, "c": 8.694}, "sites": [["V", "2a", 0, 0, 0], ["V", "2a", 0, 0, 0.4867], ["V", "2b", 0.5, 0, 0.015], ["V", "4c", 0.2541, 0, 0.7465], ["V", "4d", 0, 0.2294, 0.7443], ["V", "4e", 0.5, 0.2514, 0.2709], ["V", "8f", 0.2452, 0.2512, 0.4919], ["Ga", "2b", 0.5, 0, 0.5261], ["Ga", "4c", 0.2432, 0, 0.2391]], "relaxed_in": "r²SCAN", "starting_structure": "a calculated one from the Alexandria database"}, "ground_state": {"method": "r²SCAN", "program": "dft", "energy_above_hull_meV_per_atom": 16, "magnetic_order": "antiferromagnetic"}, "notes_on_the_results": {"notes": ["With 2% less and more volume (steps of 0.02 in ln V), and the shape and atoms relaxed, in the same magnetic order, the pressure changes by +2.97 and −2.78 GPa, which is a bulk modulus of 144 GPa. Each 1% of volume changes a by 0.32%, b by 0.37% and c by 0.31%.", "The integral of the spin density's size, which is 0.91 μB per atom, changes by −7.91% when squeezed and by +7.04% when stretched, so d ln m/d ln V is 3.74."]}, "run_times": {"this_property": ["r²SCAN relaxation in a fixed cell, 6 runs (32 atoms, 192 k-points, spin-polarised): from 1.9 min (2 steps) to 8.3 min (4 steps) on 16 vCPUs, summing to 25 min."]}}